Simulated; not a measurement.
{"material": "amorphous Zn₀.₈La₀.₂O₁.₁ on monolayer MoSe₂", "family": "amorphous insulators on monolayer channels", "design": {"channel": "MoSe2", "host": "Zn", "guest": "La", "share": 0.2, "nitrogen": 0}, "what": "one cell of amorphous Zn₀.₈La₀.₂O₁.₁", "formula": "La12Zn48O66", "method": "Quenched from the melt with the learned potential PET-MAD, which also gave the vibrations, and relaxed with its cell in r²SCAN (our DFT code). The gap with vibrations is from one snapshot, so its difference from the gap at rest is noisy. A gap is at Γ. It passes over one filled level for every 20 anions, and up to as many empty ones that are spread over fewer than ten atoms. The optical permittivity is from r²SCAN in VASP.", "check_against_measurements": {"summary": "This method failed its check, against 20 barriers for holes by photoemission on MoS₂ and WS₂ of one or more layers. A change of insulator was 1.31 eV off (root mean square), where 0.5 was allowed and predicting no change gives 1.28. The values were 1.0 eV off, and the worst, one each of TiO₂ and ZnO, 2.5 eV. Three changes of channel on silica were 0.95 eV off, against 0.57. Six conduction edges by internal photoemission were from 0.4 eV too low to 1.4 eV too high. These figures are from before hydrogen was tethered to the anions in the melt. The channel's gap, which the barrier for electrons subtracts, is unchecked, as are the density, the permittivity and the bonds.", "properties": {}}, "caveats": ["By our own rule, a cell is partly crystallised if its cations' strongest Bragg peak is over half a perfect crystal's. Glassy ones have 0.15 to 0.4 of it, and some lie between.", "The hybrid's gaps of these glasses can miss those of real films by about 2 eV either way. Silica's is 9.9 eV against a measured 8.9 (Afanas'ev and Stesmans, 2000)."], "quench_ps": 15.0, "partly_crystallised": false, "density_g_cm3": 5.426, "optical_permittivity_zz": 3.969, "gap_ev": {"r2scan": 2.018, "hse06": 3.152, "dielectric_dependent_pbe0": 3.897, "dielectric_dependent_pbe0_with_vibrations": 3.688}, "cations": {"La": {"anions_around": 6.75, "median_bond_angstrom": 2.473}, "Zn": {"anions_around": 3.896, "median_bond_angstrom": 1.976}}, "largest_force_left_ev_angstrom": 0.031, "structure_from_learned_potential": {"lattice_angstrom": [[12.181, 0.0, 0.0], [0.0, 12.181, 0.0], [0.0, 0.0, 12.181]], "sites_fractional": [["La", 0.4467, 0.2004, 0.2466], ["Zn", 0.2746, 0.6279, 0.3566], ["O", 0.9251, 0.9852, 0.0667], ["O", 0.0351, 0.2026, 0.2064], ["Zn", 0.1858, 0.7014, 0.534], ["La", 0.5437, 0.4635, 0.8058], ["O", 0.1605, 0.8399, 0.454], ["Zn", 0.0098, 0.8316, 0.3622], ["Zn", 0.8994, 0.0835, 0.6848], ["O", 0.6168, 0.4974, 0.9958], ["O", 0.1769, 0.9413, 0.1139], ["O", 0.6843, 0.8806, 0.6587], ["Zn", 0.1418, 0.2468, 0.0948], ["O", 0.2231, 0.2631, 0.7866], ["La", 0.3368, 0.1965, 0.9493], ["O", 0.6562, 0.7211, 0.4561], ["La", 0.1875, 0.2279, 0.5909], ["O", 0.3697, 0.6295, 0.0989], ["Zn", 0.7012, 0.7246, 0.7209], ["Zn", 0.0659, 0.9834, 0.9973], ["O", 0.2051, 0.3958, 0.5122], ["O", 0.8029, 0.5357, 0.2482], ["Zn", 0.9305, 0.3029, 0.0638], ["O", 0.4431, 0.3709, 0.331], ["O", 0.5412, 0.075, 0.5789], ["O", 0.0543, 0.1054, 0.6875], ["O", 0.3759, 0.2351, 0.5451], ["Zn", 0.9051, 0.8444, 0.1396], ["Zn", 0.4906, 0.2074, 0.6655], ["Zn", 0.5302, 0.9218, 0.6321], ["Zn", 0.4554, 0.7082, 0.2171], ["Zn", 0.1807, 0.8172, 0.8426], ["O", 0.0682, 0.3806, 0.0571], ["O", 0.6326, 0.349, 0.1758], ["O", 0.9742, 0.4204, 0.3689], ["La", 0.1661, 0.0588, 0.274], ["Zn", 0.7346, 0.0097, 0.2987], ["Zn", 0.8227, 0.4534, 0.3821], ["O", 0.4966, 0.1886, 0.054], ["Zn", 0.7248, 0.4776, 0.1175], ["Zn", 0.7169, 0.2151, 0.1939], ["O", 0.2193, 0.9828, 0.8381], ["Zn", 0.0856, 0.49, 0.9455], ["Zn", 0.3115, 0.6149, 0.945], ["Zn", 0.9191, 0.089, 0.1879], ["O", 0.61, 0.0984, 0.238], ["O", 0.6864, 0.9458, 0.4333], ["Zn", 0.5415, 0.4589, 0.2601], ["O", 0.8231, 0.1908, 0.0694], ["Zn", 0.3935, 0.0784, 0.5035], ["O", 0.2763, 0.1909, 0.1557], ["Zn", 0.9427, 0.7083, 0.5706], ["O", 0.3229, 0.6208, 0.5036], ["Zn", 0.0198, 0.2771, 0.3451], ["O", 0.4373, 0.8494, 0.519], ["O", 0.4293, 0.9629, 0.9886], ["Zn", 0.7095, 0.9395, 0.8056], ["O", 0.0137, 0.7576, 0.2197], ["Zn", 0.3613, 0.006, 0.7588], ["O", 0.849, 0.4338, 0.0226], ["La", 0.1982, 0.7456, 0.1399], ["O", 0.7775, 0.7888, 0.8444], ["O", 0.8578, 0.0184, 0.8175], ["O", 0.453, 0.1333, 0.8016], ["Zn", 0.2797, 0.9445, 0.995], ["La", 0.13, 0.932, 0.6289], ["O", 0.2851, 0.0378, 0.6154], ["Zn", 0.5184, 0.6146, 0.0318], ["La", 0.4084, 0.6904, 0.6732], ["O", 0.3422, 0.0355, 0.359], ["O", 0.5481, 0.8298, 0.2578], ["Zn", 0.9744, 0.6946, 0.9552], ["O", 0.5604, 0.345, 0.6435], ["O", 0.7821, 0.416, 0.7561], ["O", 0.2014, 0.7486, 0.6992], ["O", 0.7145, 0.4514, 0.4867], ["O", 0.3226, 0.7628, 0.2924], ["O", 0.816, 0.638, 0.6387], ["O", 0.8321, 0.1178, 0.5524], ["O", 0.0764, 0.1643, 0.4377], ["O", 0.9548, 0.8536, 0.646], ["O", 0.8554, 0.702, 0.0632], ["Zn", 0.87, 0.5414, 0.7494], ["Zn", 0.8219, 0.0657, 0.9692], ["O", 0.9909, 0.5839, 0.8339], ["Zn", 0.7103, 0.3764, 0.6233], ["Zn", 0.1216, 0.1381, 0.8237], ["Zn", 0.9258, 0.0918, 0.4263], ["O", 0.8239, 0.1479, 0.3051], ["O", 0.035, 0.8399, 0.9062], ["O", 0.5911, 0.6191, 0.6765], ["Zn", 0.5524, 0.3407, 0.0246], ["Zn", 0.554, 0.8446, 0.414], ["O", 0.0901, 0.6198, 0.0437], ["O", 0.5808, 0.7685, 0.0175], ["O", 0.8829, 0.7641, 0.4313], ["O", 0.989, 0.9855, 0.3217], ["O", 0.2077, 0.5327, 0.8517], ["Zn", 0.728, 0.741, 0.9866], ["O", 0.2802, 0.7796, 0.9565], ["Zn", 0.6882, 0.069, 0.5337], ["Zn", 0.1002, 0.4928, 0.4511], ["La", 0.3984, 0.4213, 0.5159], ["Zn", 0.454, 0.8117, 0.9124], ["O", 0.4475, 0.8689, 0.759], ["O", 0.5763, 0.5997, 0.2183], ["Zn", 0.579, 0.1425, 0.9055], ["O", 0.0663, 0.6027, 0.5758], ["Zn", 0.2934, 0.4059, 0.8005], ["O", 0.3826, 0.4886, 0.6976], ["Zn", 0.3227, 0.8749, 0.4078], ["La", 0.9897, 0.5501, 0.1908], ["Zn", 0.768, 0.3676, 0.9086], ["La", 0.5773, 0.9527, 0.1075], ["O", 0.6688, 0.0161, 0.937], ["O", 0.1421, 0.5707, 0.3101], ["O", 0.1147, 0.1376, 0.9767], ["O", 0.4051, 0.3709, 0.9209], ["O", 0.6363, 0.2892, 0.8912], ["La", 0.7253, 0.7186, 0.278], ["O", 0.4504, 0.645, 0.8674], ["Zn", 0.1189, 0.6046, 0.7337], ["O", 0.7594, 0.891, 0.1926], ["Zn", 0.7683, 0.8359, 0.5193], ["Zn", 0.6842, 0.5958, 0.5442], ["Zn", 0.9177, 0.8625, 0.7985]]}, "structure_after_r2scan": {"lattice_angstrom": [[12.348, 0.029, -0.344], [0.029, 11.968, -0.036], [-0.344, -0.036, 12.147]], "sites_fractional": [["La", 0.4451, 0.1942, 0.2588], ["Zn", 0.274, 0.6196, 0.3557], ["O", 0.929, 0.9834, 0.0638], ["O", 0.0328, 0.2018, 0.1929], ["Zn", 0.1815, 0.6933, 0.5311], ["La", 0.5472, 0.4688, 0.8105], ["O", 0.1617, 0.8361, 0.4514], ["Zn", 0.0105, 0.8296, 0.3578], ["Zn", 0.8986, 0.0798, 0.6878], ["O", 0.6531, 0.5467, 0.9805], ["O", 0.1789, 0.9361, 0.1172], ["O", 0.6857, 0.8839, 0.6597], ["Zn", 0.1464, 0.2462, 0.0898], ["O", 0.2286, 0.2575, 0.7889], ["La", 0.3399, 0.1825, 0.9534], ["O", 0.6616, 0.7267, 0.4576], ["La", 0.1866, 0.2282, 0.5901], ["O", 0.3785, 0.6248, 0.0979], ["Zn", 0.6995, 0.723, 0.7108], ["Zn", 0.0647, 0.979, 0.9968], ["O", 0.2082, 0.3962, 0.5112], ["O", 0.801, 0.5508, 0.2599], ["Zn", 0.9322, 0.2947, 0.0717], ["O", 0.4508, 0.3717, 0.3355], ["O", 0.5434, 0.0785, 0.5788], ["O", 0.0514, 0.1046, 0.6834], ["O", 0.3722, 0.2312, 0.5445], ["Zn", 0.8997, 0.842, 0.133], ["Zn", 0.4889, 0.2071, 0.6671], ["Zn", 0.5336, 0.9247, 0.6348], ["Zn", 0.457, 0.7145, 0.2166], ["Zn", 0.1741, 0.8132, 0.8405], ["O", 0.0648, 0.3701, 0.0385], ["O", 0.6287, 0.3632, 0.1676], ["O", 0.9674, 0.4186, 0.3635], ["La", 0.1626, 0.0604, 0.2718], ["Zn", 0.7423, 0.0235, 0.3074], ["Zn", 0.8215, 0.4572, 0.388], ["O", 0.5, 0.1752, 0.0619], ["Zn", 0.7202, 0.4946, 0.1265], ["Zn", 0.7154, 0.2247, 0.1902], ["O", 0.2216, 0.9769, 0.8307], ["Zn", 0.0904, 0.4875, 0.9414], ["Zn", 0.3167, 0.6144, 0.9433], ["Zn", 0.914, 0.0816, 0.1898], ["O", 0.6174, 0.1108, 0.2488], ["O", 0.6967, 0.948, 0.4344], ["Zn", 0.5377, 0.4642, 0.2615], ["O", 0.8162, 0.1882, 0.0717], ["Zn", 0.3893, 0.0702, 0.5074], ["O", 0.2792, 0.1905, 0.1587], ["Zn", 0.939, 0.6953, 0.5618], ["O", 0.3212, 0.6199, 0.5059], ["Zn", 0.9915, 0.2671, 0.3322], ["O", 0.4426, 0.8543, 0.5149], ["O", 0.4237, 0.9624, 0.9857], ["Zn", 0.7085, 0.9334, 0.8114], ["O", 0.0166, 0.7585, 0.2154], ["Zn", 0.3583, 0.0032, 0.7573], ["O", 0.8498, 0.4333, 0.0537], ["La", 0.1945, 0.7364, 0.1411], ["O", 0.7777, 0.7785, 0.8426], ["O", 0.855, 0.0169, 0.8183], ["O", 0.4532, 0.1337, 0.8018], ["Zn", 0.2787, 0.9324, 0.0005], ["La", 0.1226, 0.9293, 0.6222], ["O", 0.2787, 0.0314, 0.6106], ["Zn", 0.5244, 0.6245, 0.0377], ["La", 0.4058, 0.6928, 0.6741], ["O", 0.3374, 0.0334, 0.3581], ["O", 0.5475, 0.8409, 0.2568], ["Zn", 0.9707, 0.6953, 0.9518], ["O", 0.5597, 0.3461, 0.6485], ["O", 0.7726, 0.4221, 0.7703], ["O", 0.1972, 0.7465, 0.6959], ["O", 0.7173, 0.4442, 0.4902], ["O", 0.3272, 0.7531, 0.2948], ["O", 0.814, 0.6364, 0.6326], ["O", 0.8314, 0.1204, 0.5525], ["O", 0.0734, 0.1691, 0.4359], ["O", 0.9363, 0.8572, 0.6341], ["O", 0.8578, 0.6981, 0.0602], ["Zn", 0.8653, 0.5425, 0.7504], ["Zn", 0.8216, 0.0652, 0.9678], ["O", 0.9934, 0.5839, 0.8278], ["Zn", 0.7069, 0.3769, 0.6299], ["Zn", 0.1268, 0.1302, 0.8208], ["Zn", 0.9287, 0.0918, 0.436], ["O", 0.8373, 0.1671, 0.3058], ["O", 0.0315, 0.8395, 0.8984], ["O", 0.5864, 0.6171, 0.6687], ["Zn", 0.5393, 0.3332, 0.0326], ["Zn", 0.5588, 0.8504, 0.4164], ["O", 0.0834, 0.6146, 0.043], ["O", 0.5906, 0.779, 0.018], ["O", 0.8862, 0.7639, 0.4244], ["O", 0.9874, 0.9884, 0.3255], ["O", 0.2095, 0.5283, 0.8511], ["Zn", 0.7227, 0.7042, 0.9732], ["O", 0.2654, 0.7711, 0.962], ["Zn", 0.6871, 0.0713, 0.5376], ["Zn", 0.0982, 0.4834, 0.4404], ["La", 0.3975, 0.4202, 0.5199], ["Zn", 0.4679, 0.8181, 0.9106], ["O", 0.4536, 0.872, 0.7571], ["O", 0.5798, 0.6019, 0.2126], ["Zn", 0.5831, 0.1505, 0.903], ["O", 0.0644, 0.5957, 0.5705], ["Zn", 0.2988, 0.402, 0.8055], ["O", 0.3822, 0.487, 0.7033], ["Zn", 0.3202, 0.8697, 0.4069], ["La", 0.9772, 0.552, 0.1849], ["Zn", 0.7643, 0.3874, 0.9276], ["La", 0.5835, 0.9622, 0.1048], ["O", 0.6676, 0.0193, 0.9341], ["O", 0.142, 0.5636, 0.3042], ["O", 0.1294, 0.1263, 0.9743], ["O", 0.4122, 0.3719, 0.9325], ["O", 0.6334, 0.3026, 0.9077], ["La", 0.7273, 0.7331, 0.2839], ["O", 0.4501, 0.6516, 0.8687], ["Zn", 0.1178, 0.5997, 0.7311], ["O", 0.7663, 0.9066, 0.1955], ["Zn", 0.7873, 0.8465, 0.529], ["Zn", 0.678, 0.5927, 0.5369], ["Zn", 0.9102, 0.8577, 0.7904]]}, "run_times": ["r²SCAN and HSE06 on the channel in our DFT code, 2 runs (3 to 12 atoms): 10 to 58 s each on 16 vCPUs (AMD EPYC).", "melt, quench and vibrations of the glass with PET-MAD, 6 runs (126 atoms): 1,980 to 3,028 s each on 4 vCPUs (AMD EPYC).", "r²SCAN relaxation of the glass in our DFT code, 6 runs (126 atoms): 146 to 790 s each on 16 vCPUs (AMD EPYC).", "levels of the glass in our DFT code, once with HSE06 and twice with dielectric-dependent PBE0, 6 runs (126 atoms): 514 to 876 s each on 16 vCPUs (AMD EPYC).", "melt and quench of the film with PET-MAD, 16 runs (159 atoms): 1,170 to 3,720 s each on 4 vCPUs (AMD EPYC, Intel Xeon).", "relaxation of the sheet on the film with PET-MAD and D3, 16 runs (195 atoms): 300 to 738 s each on 4 vCPUs (AMD EPYC, Intel Xeon).", "r²SCAN+rVV10 relaxation of the stack in our DFT code, 16 runs (195 atoms): 84 to 333 s each on 16 vCPUs (AMD EPYC, Intel Xeon)."]}